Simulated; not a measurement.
{"series": "recombinative desorption, as the site changes (reaction: H* + H* → H₂(g); crystal: Si; face: (001)-2×1; cover of the other sites: none; top layers: with its top two layers of Ge)", "what_changes": "the site", "about": "These values are gathered from the members' own records, and the series may have further members that aren't given here. A pair of members is compared in the methods that have both. The methods disagree on it if two put it in opposite orders, each by more than any stated margin, and it's otherwise too close to tell if one is within that margin. Signs are counted likewise. A percentage is null where the mean size is within the margin. Agreement between methods doesn't show that they're right.", "quantities": [{"quantity": "the barrier from the lowest earlier minimum on the surface to the saddle, in eV", "methods_and_checks": ["Plane-wave PAW DFT on slabs in the DFT code, with no zero-point terms. A learned potential proposed the structures, r²SCAN+rVV10 converged them, and any other method is a single point on those. This sort of step missed our check against measurements. Against 6 measured barriers to the desorption of H₂ from Si, Ge and diamond, and of HCl and HBr from Ge, with zero-point terms added and the lowest of our mechanisms for each, r²SCAN+rVV10 was off by 0.33 eV on average (15% of their mean size), and too high in 4. On the same structures the error was 0.34 eV (15%) in HSE06-D3(BJ), 0.43 eV (19%) in rev-vdW-DF2, 0.49 eV (21%) in RPBE. Of 8 differences over 0.3 eV between those cases, r²SCAN+rVV10 had the right sign in 8, and was off by 0.63 eV (39%) on average. Most of the references rest on desorption peaks with an assumed prefactor, and are uncertain by about 15%. The largest misses, on diamond, are each for one mechanism. RPBE has no dispersion term, so can put a state that dispersion binds, as it does a large adsorbed molecule, far too high. The methods' agreement is therefore also counted without it."], "members": [{"member": "at neighbouring atoms of two dimers in one row (Ge–H and Ge–H)", "r²SCAN+rVV10": 1.41, "HSE06-D3(BJ)": 1.49, "rev-vdW-DF2": 1.18, "RPBE": 1.21}, {"member": "at the two atoms of one dimer (Ge–H and Ge–H)", "note": "Its own record lists a doubt.", "r²SCAN+rVV10": 1.99, "HSE06-D3(BJ)": 1.98, "rev-vdW-DF2": 1.72, "RPBE": 1.76}], "agreement": {"margin": 0.03, "all methods but RPBE": {"on_each_member's_sign": {"agree": 2, "disagree": 0}, "on_each_pair's_order": {"agree": 1, "disagree": 0}}, "all methods": {"on_each_member's_sign": {"agree": 2, "disagree": 0}, "on_each_pair's_order": {"agree": 1, "disagree": 0}}, "HSE06-D3(BJ) against r²SCAN+rVV10": {"on_each_member's_sign": {"agree": 2, "disagree": 0}, "on_each_pair's_order": {"agree": 1, "disagree": 0}, "mean_difference": 0.035, "mean_absolute_difference_as_percent_of_the_mean_size": 2.6, "mean_absolute_difference_in_changes_between_members_as_percent_of_their_mean_size": 15.5}, "rev-vdW-DF2 against r²SCAN+rVV10": {"on_each_member's_sign": {"agree": 2, "disagree": 0}, "on_each_pair's_order": {"agree": 1, "disagree": 0}, "mean_difference": -0.25, "mean_absolute_difference_as_percent_of_the_mean_size": 14.7, "mean_absolute_difference_in_changes_between_members_as_percent_of_their_mean_size": 6.9}, "RPBE against r²SCAN+rVV10": {"on_each_member's_sign": {"agree": 2, "disagree": 0}, "on_each_pair's_order": {"agree": 1, "disagree": 0}, "mean_difference": -0.215, "mean_absolute_difference_as_percent_of_the_mean_size": 12.6, "mean_absolute_difference_in_changes_between_members_as_percent_of_their_mean_size": 5.2}}}, {"quantity": "the largest rise on the whole way from the reactants to the products, any desorption included, in eV", "methods_and_checks": ["Plane-wave PAW DFT on slabs in the DFT code, with no zero-point terms. A learned potential proposed the structures, r²SCAN+rVV10 converged them, and any other method is a single point on those. This sort of step missed our check against measurements. Against 6 measured barriers to the desorption of H₂ from Si, Ge and diamond, and of HCl and HBr from Ge, with zero-point terms added and the lowest of our mechanisms for each, r²SCAN+rVV10 was off by 0.33 eV on average (15% of their mean size), and too high in 4. On the same structures the error was 0.34 eV (15%) in HSE06-D3(BJ), 0.43 eV (19%) in rev-vdW-DF2, 0.49 eV (21%) in RPBE. Of 8 differences over 0.3 eV between those cases, r²SCAN+rVV10 had the right sign in 8, and was off by 0.63 eV (39%) on average. Most of the references rest on desorption peaks with an assumed prefactor, and are uncertain by about 15%. The largest misses, on diamond, are each for one mechanism. RPBE has no dispersion term, so can put a state that dispersion binds, as it does a large adsorbed molecule, far too high. The methods' agreement is therefore also counted without it."], "members": [{"member": "at neighbouring atoms of two dimers in one row (Ge–H and Ge–H)", "r²SCAN+rVV10": 1.41, "HSE06-D3(BJ)": 1.49, "rev-vdW-DF2": 1.18, "RPBE": 1.21}, {"member": "at the two atoms of one dimer (Ge–H and Ge–H)", "note": "Its own record lists a doubt.", "r²SCAN+rVV10": 1.99, "HSE06-D3(BJ)": 1.98, "rev-vdW-DF2": 1.72, "RPBE": 1.76}], "agreement": {"margin": 0.03, "all methods but RPBE": {"on_each_member's_sign": {"agree": 2, "disagree": 0}, "on_each_pair's_order": {"agree": 1, "disagree": 0}}, "all methods": {"on_each_member's_sign": {"agree": 2, "disagree": 0}, "on_each_pair's_order": {"agree": 1, "disagree": 0}}, "HSE06-D3(BJ) against r²SCAN+rVV10": {"on_each_member's_sign": {"agree": 2, "disagree": 0}, "on_each_pair's_order": {"agree": 1, "disagree": 0}, "mean_difference": 0.035, "mean_absolute_difference_as_percent_of_the_mean_size": 2.6, "mean_absolute_difference_in_changes_between_members_as_percent_of_their_mean_size": 15.5}, "rev-vdW-DF2 against r²SCAN+rVV10": {"on_each_member's_sign": {"agree": 2, "disagree": 0}, "on_each_pair's_order": {"agree": 1, "disagree": 0}, "mean_difference": -0.25, "mean_absolute_difference_as_percent_of_the_mean_size": 14.7, "mean_absolute_difference_in_changes_between_members_as_percent_of_their_mean_size": 6.9}, "RPBE against r²SCAN+rVV10": {"on_each_member's_sign": {"agree": 2, "disagree": 0}, "on_each_pair's_order": {"agree": 1, "disagree": 0}, "mean_difference": -0.215, "mean_absolute_difference_as_percent_of_the_mean_size": 12.6, "mean_absolute_difference_in_changes_between_members_as_percent_of_their_mean_size": 5.2}}}, {"quantity": "the reaction energy, in eV", "methods_and_checks": ["Plane-wave PAW DFT on slabs in the DFT code, with no zero-point terms. A learned potential proposed the structures, r²SCAN+rVV10 converged them, and any other method is a single point on those. This sort of step missed our check against measurements. Against 6 measured barriers to the desorption of H₂ from Si, Ge and diamond, and of HCl and HBr from Ge, with zero-point terms added and the lowest of our mechanisms for each, r²SCAN+rVV10 was off by 0.33 eV on average (15% of their mean size), and too high in 4. On the same structures the error was 0.34 eV (15%) in HSE06-D3(BJ), 0.43 eV (19%) in rev-vdW-DF2, 0.49 eV (21%) in RPBE. Of 8 differences over 0.3 eV between those cases, r²SCAN+rVV10 had the right sign in 8, and was off by 0.63 eV (39%) on average. Most of the references rest on desorption peaks with an assumed prefactor, and are uncertain by about 15%. The largest misses, on diamond, are each for one mechanism. RPBE has no dispersion term, so can put a state that dispersion binds, as it does a large adsorbed molecule, far too high. The methods' agreement is therefore also counted without it."], "members": [{"member": "at neighbouring atoms of two dimers in one row (Ge–H and Ge–H)", "r²SCAN+rVV10": 0.95, "HSE06-D3(BJ)": 0.9, "rev-vdW-DF2": 0.58, "RPBE": 0.4}, {"member": "at the two atoms of one dimer (Ge–H and Ge–H)", "note": "Its own record lists a doubt.", "r²SCAN+rVV10": 1.21, "HSE06-D3(BJ)": 1.18, "rev-vdW-DF2": 0.81, "RPBE": 0.66}], "agreement": {"margin": 0.03, "all methods but RPBE": {"on_each_member's_sign": {"agree": 2, "disagree": 0}, "on_each_pair's_order": {"agree": 1, "disagree": 0}}, "all methods": {"on_each_member's_sign": {"agree": 2, "disagree": 0}, "on_each_pair's_order": {"agree": 1, "disagree": 0}}, "HSE06-D3(BJ) against r²SCAN+rVV10": {"on_each_member's_sign": {"agree": 2, "disagree": 0}, "on_each_pair's_order": {"agree": 1, "disagree": 0}, "mean_difference": -0.04, "mean_absolute_difference_as_percent_of_the_mean_size": 3.7, "mean_absolute_difference_in_changes_between_members_as_percent_of_their_mean_size": 7.7}, "rev-vdW-DF2 against r²SCAN+rVV10": {"on_each_member's_sign": {"agree": 2, "disagree": 0}, "on_each_pair's_order": {"agree": 1, "disagree": 0}, "mean_difference": -0.385, "mean_absolute_difference_as_percent_of_the_mean_size": 35.6, "mean_absolute_difference_in_changes_between_members_as_percent_of_their_mean_size": 11.5}, "RPBE against r²SCAN+rVV10": {"on_each_member's_sign": {"agree": 2, "disagree": 0}, "on_each_pair's_order": {"agree": 1, "disagree": 0}, "mean_difference": -0.55, "mean_absolute_difference_as_percent_of_the_mean_size": 50.9, "mean_absolute_difference_in_changes_between_members_as_percent_of_their_mean_size": 0.0}}}]}